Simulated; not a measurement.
{"formula": "HfTi2Si", "space_group": "Cmcm", "property": "optical response and colour of a metal", "method": {"name": "r²SCAN", "program": "dft", "known_error": "In our tests on 21 metals, its reflectance near 633 nm missed the measured one by 4 percentage points in the median, but by 19 to 28 in copper, TiN and AuAl₂, and in an earlier test by 38 in VN."}, "notes": ["The spectrum is that of independent particles, without local fields or spin–orbit coupling. The free electrons' damping isn't calculated, but taken as 0.1 eV. The transitions between bands are smeared by 0.1 eV, and their lifetimes, which would smooth peaks and dips, are left out.", "A reflectance is a flat surface's at normal incidence, and the colour is that of its mirror reflection in daylight. They and ε are means over polarisations. The film is free-standing and has that mean ε, and the sunlight is AM1.5G. The sphere is far smaller than the wavelength, and a value for a range is a mean over photon energy.", "The lowest plasmon is taken as the first energy at which ε₁ rises through zero with an ε₂ under 2, or under 5 if that zero is sharp. The strongest peak of energy loss can lie far higher. Over 8 eV ε₁ often grazes zero, so the plasmon can be many eV wide, and another zero could have counted. Its energy hasn't been tested against measurement."], "structure": {"cell": {"a": 3.451, "b": 10.126, "c": 7.963}, "sites": [["Hf", "4c", 0, 0.0559, 0.25], ["Ti", "8f", 0, 0.3609, 0.0415], ["Si", "4c", 0, 0.7667, 0.25]], "relaxed_in": "r²SCAN", "starting_structure": "a calculated one from the Alexandria database"}, "values": {"unscreened_plasma_energy_of_free_electrons_eV": 3.24, "least_unscreened_plasma_energy_over_polarisations_eV": 1.92, "polarisation_of_plasmon_and_onset": "along a", "lowest_plasmon_eV": 17.91, "interband_onset_eV": null, "reflectance_percent": {"450 nm": 46, "550 nm": 47, "633 nm": 57, "650 nm": 58}, "permittivity_at_633_nm": {"ε1": -3.2, "ε2": 19}, "interband_ε2": {"0.5 eV": 42, "0.75 eV": 31, "1 eV": 29, "1.25 eV": 29, "1.5 eV": 32, "2 eV": 18, "3 eV": 14, "5 eV": 7.6}, "plasmonic_quality_−ε1/ε2_at_633_nm": 0.17, "colour_CIELAB": {"L*": 76, "a*": 4, "b*": 3, "C*": 5}, "sunlight_absorbed_by_an_opaque_piece_percent": 45, "daylight_through_a_10_nm_film_percent": 27, "width_of_hyperbolic_range_eV": 0.0, "absorption_of_a_small_sphere_in_water_um2_per_um3": {"400 to 700 nm": 16, "700 to 1350 nm": 4.4}, "mean_interband_ε2_from_800_to_2500_nm": 31}, "ground_state": {"method": "r²SCAN", "program": "dft", "energy_above_hull_meV_per_atom": 63, "magnetic_order": "none"}, "notes_on_the_results": {"notes": ["The free electrons' plasma energy is 3.24 eV (4.2 along a, 1.9 along b and 3.2 along c). The plasmon is given for light polarised along a, where the crystal conducts best. That polarisation's ε₁ first rises through zero at 0.78 eV, but with an ε₂ of 31 that is too damped to count as a plasmon. The lowest zero that is sharp, or has little loss, is the plasmon at 17.91 eV.", "For light polarised along a, the ε₂ of the transitions between bands is already over 1 at 0.3 eV, the lowest energy that is looked at, so no onset is given. A clear window, in which it stays under 1 just above the plasmon, is looked for only where the plasmon lies under 5 eV.", "At 633 nm, by axis, ε is −6.9 + 18i along a, −5.7 + 22i along b and 2.9 + 17i along c. Depending on the polarisation, it reflects 61% along a, 60% along b and 49% along c, a contrast of 12 points.", "The absorption of a small sphere of it in water has no strong, clear peak between 0.5 and 5 eV, but rises to 59 μm² per μm³ by 5 eV. The sphere's plasmon needs ε₁ near −3.5 and a small ε₂.", "From 3.73 eV to 7.59 eV, ε₁ is negative for one polarisation and positive for another, and that is the widest of several such stretches. But to count as hyperbolic it has to be larger in size than ε₂ in both, and no such range is 0.05 eV wide. Within that stretch it comes nearest at 6.00 eV, where ε is −0.38 + 6.0i along a, 2.8 + 7.6i along b and −4.3 + 6.6i along c."]}, "run_times": {"this_property": ["r²SCAN single point with independent-particle optics (8 atoms, 432 k-points, 216-point k-mesh for the optics, 128 bands, k·p interpolation between the k-points): 75 s on 4 vCPUs (AMD EPYC)."]}}